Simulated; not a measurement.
{"formula": "VWPd6", "space_group": "P-6m2", "property": "magnetic ground state among collinear orders", "method": {"name": "r²SCAN", "program": "dft", "known_error": "On metals of V to Ni other than oxides and halides in our tests, it told rightly whether a magnet has a net moment or is an antiferromagnet in 82 of 96, made strong magnets' net moments 14% too large on average, and gave moments to 13 of 22 that have no magnetic order. Its competing phases and elements may have used any of our builds. Put on one zero, their energies agreed within 0.13 meV per atom in nine of ten, but about one magnetic run in fifty ended in another state."}, "notes": ["The moments are spins alone, and a site's is that within a sphere whose radius is about 0.4 of its atom's shortest bond.", "A label such as Pd1 counts that element's sites, in the structure's order.", "The values with spin–orbit coupling rest on a further run, with no atom moved and the spins started along c. All the others leave it out.", "The polarisation is averaged over about 0.1 eV.", "Moments that are too large can reverse the polarisation's sign, as they do in iron.", "In our tests r²SCAN made most magnetic metals' net moments too large, a few by over half. A weak moment can be several times too large, and even a large one may not be real."], "caution": "Some of these results are doubtful; see the notes after them.", "values": {"magnetic_order": "ferromagnetic", "kind_of_order_is_decided_in_this_method": false, "net_moment_μB_per_formula_unit": 1.43, "magnetisation_T": 0.14, "site_moments_μB": {"V": 1.8, "W": -0.25, "Pd1": -0.04, "Pd2": -0.04}, "spin_polarisation_at_fermi_level_percent": 11, "with_spin_orbit": {"sizes_of_spin_moments_μB": {"V": 1.81, "W": 0.28}, "net_spin_moment_μB_per_formula_unit": 1.42}, "without_it_on_the_same_k_points": {"sizes_of_spin_moments_μB": {"V": 1.82, "W": 0.3}, "net_spin_moment_μB_per_formula_unit": 1.39}, "list_of_orders": [{"order": "parallel spins", "energy_meV_per_magnetic_atom": 0}, {"order": "spins opposed in all of the V–V pairs at 4.54 Å and none at 5.47 Å", "energy_meV_per_magnetic_atom": 0.8}, {"order": "spins opposed in all of the V–V pairs at 4.54 Å and 1/3 at 5.47 Å", "energy_meV_per_magnetic_atom": 11.6}, {"order": "spins opposed in all of the V–V pairs at 4.54 Å and 2/3 at 5.47 Å", "energy_meV_per_magnetic_atom": 61}]}, "structure": {"cell": {"a": 5.473, "c": 4.539}, "sites": [["V", "1a", 0, 0, 0], ["W", "1d", "1/3", "2/3", 0.5], ["Pd", "3j", 0.4968, 0.5032, 0], ["Pd", "3k", 0.8356, 0.1644, 0.5]], "relaxed_in": "r²SCAN", "starting_structure": "a calculated one from the Open Quantum Materials Database"}, "ground_state": {"method": "r²SCAN", "program": "dft", "energy_above_hull_meV_per_atom": 49}, "notes_on_the_results": {"notes": ["By their coarse meshes of k-points, the list's energies can be several meV off.", "The magnetic order is undecided, since the lowest states are too close to rank with confidence. One of them has opposed spins and no net moment, and the values are for another. The opposed moments on W are too small to count in the order's name, and over 0.5 μB they would make it ferrimagnetic.", "This is the lowest state found from six collinear starts. The list's distances and energies, per V, are from rougher runs with fewer k-points, on the structure relaxed from parallel spins. With the two compared states relaxed and with the full k-points, the best other state lies 2.6 meV per V higher. The list leaves out further states, from +72 up."]}}